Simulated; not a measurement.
{"formula": "Sn2SbSe", "space_group": "P4mm", "property": "orbital make-up of the electronic states", "method": {"name": "r²SCAN+rVV10, with Löwdin's projections of the states", "program": "our DFT code", "known_error": "In our tests on 61 crystals, our DFT code and VASP agreed within 0.05 eV on a centre and 1 point on a share nine times in ten, but another choice of orbitals often changes a share by 10 to 60% of itself, and typically moves a centre by 0.1 eV, or by 0.3 for an early metal's d and 0.7 for a metal's p."}, "notes": ["Our DFT code projects the states on free atoms' orbitals, made orthogonal by Löwdin's method, and our own script averages over energy, so counts and shares are approximate.", "A shell's centre is the mean energy of the middle 80% of its filled states, over all its element's atoms, and its marks are the means around their 10% and 90% points. Its count includes its share of the bonds, so a formally empty shell has one too.", "Energies are from the Fermi level, and states are counted down to −17 eV. A shell may have gaps between its marks, so its centre is a mean and needn't be a level. Weight in a distant band can pull a mark far out, and the centre too.", "Densities of states are of both spins, and are converged to about 5%, except beside narrow peaks and in dips. Those at the Fermi level are averaged over about 0.1 eV, so beside a steep edge they take in its tail.", "The rest of the states lies in shells that aren't named, such as most elements' outer s, or in no orbital, as between the atoms.", "These states are calculated without spin–orbit coupling, which would split Sb 5p, Se 4p and Sn 5p."], "structure": {"cell": {"a": 4.228, "c": 6.308}, "sites": [["Sn", "1a", 0, 0, 0], ["Sn", "1b", 0.5, 0.5, 0.4575], ["Sb", "1a", 0, 0, 0.5203], ["Se", "1b", 0.5, 0.5, 0.0244]], "relaxed_in": "r²SCAN+rVV10", "starting_structure": "a calculated one from the Alexandria database"}, "values": {"filled_shells": {"Sn 5s": {"electrons_per_atom": 1.7, "centre_eV": -6.65, "lower_mark_eV": -10.0, "upper_mark_eV": -1.5}, "Sn 5p": {"electrons_per_atom": 2.1, "centre_eV": null, "lower_mark_eV": null, "upper_mark_eV": -1.0}, "Sb 5s": {"electrons_per_atom": 1.6, "centre_eV": -9.37, "lower_mark_eV": -11.0, "upper_mark_eV": -4.5}, "Sb 5p": {"electrons_per_atom": 3.4, "centre_eV": -3.08, "lower_mark_eV": -7.4, "upper_mark_eV": -0.7}, "Se 4p": {"electrons_per_atom": 4.5, "centre_eV": -3.6, "lower_mark_eV": -6.9, "upper_mark_eV": -1.6}}, "states_at_the_fermi_level_per_eV_per_atom": 0.25, "mean_states_per_eV_per_atom_in_ranges_from_the_fermi_level": {"−1.5 to 0 eV": 0.38, "−0.3 to 0 eV": 0.29, "0 to 0.3 eV": 0.27, "0 to 1.5 eV": 0.32}, "shares_at_the_fermi_level_percent": {"Sb 5p": 35, "Sn 5p": 31, "Sn 5s": 17, "Se 4p": 8, "Sb 5s": 4, "the rest": 4}, "states_at_the_fermi_level_per_eV_per_atom_of_its_element": {"Sn 5s": 0.087, "Sn 5p": 0.16, "Sb 5s": 0.037, "Sb 5p": 0.36, "Se 4p": 0.086}}, "ground_state": {"method": "r²SCAN+rVV10", "program": "our DFT code", "energy_above_hull_meV_per_atom": 36, "magnetic_order": "none"}, "notes_on_the_results": {"notes": ["Part of Sn 5p lies far down, among the s bands, which pull its lower mark down to −11.0 eV, and can pull its centre too, which comes out at −3.94 eV, so neither is given as a value.", "Within 1.5 eV of the Fermi level the density of states, per eV and atom and averaged over about 0.1 eV, is highest (0.52) at the upper end of that range. Within 1.5 eV of the Fermi level it is lowest (0.16) at +0.90 eV."]}, "run_times": {"this_property": ["Our DFT code, r²SCAN+rVV10 single point with density of states (4 atoms, 486 k-points, 2,816-point k-mesh for the density of states): 42 s on 4 vCPUs (AMD EPYC)."]}}